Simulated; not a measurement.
{"formula": "Ru9Zn7Sb8", "space_group": "Fm-3m", "property": "Bader charges", "method": {"name": "r²SCAN, with Bader's analysis of the density", "program": "our DFT code", "known_error": "In our tests on over 100 crystals, our DFT code's and VASP's mean charges of an element differed by 0.01 e in the median, and by about 0.3 e at most, in perchlorates, where our DFT code's match a calculation with all the electrons."}, "notes": ["Sites are numbered by element in the order of the structure's list, and are given only where an element's atoms differ by 0.05 e or more.", "A Bader charge is not an oxidation state: in a salt it's usually smaller, and in an alloy it also counts how the atoms share the space.", "Our own script averages the atoms' charges, and gives any maximum of the density on a bond between two like atoms of a non-metal or metalloid to those atoms.", "Electrons between the atoms, as in an electride, count as an atom's unless the density has a maximum there.", "The values leave out spin–orbit coupling."], "structure": {"cell": {"a": 11.904}, "sites": [["Ru", "4a", 0, 0, 0], ["Ru", "32f", 0.3765, 0.3765, 0.3765], ["Zn", "4b", 0.5, 0.5, 0.5], ["Zn", "24d", 0, 0.25, 0.25], ["Sb", "8c", 0.25, 0.25, 0.25], ["Sb", "24e", 0.2263, 0, 0]], "relaxed_in": "r²SCAN", "starting_structure": "a measured one from the Crystallography Open Database"}, "values": {"mean_charges_e": {"Ru": -0.5, "Zn": 0.38, "Sb": 0.23}, "charges_of_unlike_sites_e": {"Ru1": -0.34, "Ru2": -0.52, "Zn1": 0.28, "Zn2": 0.4, "Sb1": 0.4, "Sb2": 0.17}, "mean_basin_volumes_Å3": {"Ru": 17.4, "Zn": 12.6, "Sb": 22.1}}, "ground_state": {"method": "r²SCAN", "program": "our DFT code", "energy_above_hull_meV_per_atom": 0, "magnetic_order": "none"}, "run_times": {"this_property": ["Our DFT code, r²SCAN single point with Bader charges (24 atoms, 6×6×6 k-mesh): 67 s on 4 vCPUs (AMD EPYC)."]}}